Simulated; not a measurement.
{"formula": "CdSiAs2", "space_group": "P-4m2", "property": "surface energy and work function", "of": {"face": "(1 0 0)", "terminations": ["CdAs, with SiAs at 1.98 Å beneath it as cut", "SiAs, with CdAs at 1.98 Å beneath it as cut"]}, "method": {"name": "r²SCAN on a slab", "program": "dft", "known_error": "In our r²SCAN tests, work functions were 0.2 eV too low on average and up to 0.7 (37 faces of 16 crystals), and five elements' mean surface energies within 21% of measurement; compounds' are untested."}, "notes": ["The surface stress is rough: in our test on one face of a metal, it went from 0.8 to 1.9 N/m with the mesh and the thickness.", "The cut breaks 4.1 Cd–As (2.61 Å) and 4.1 Si–As (2.40 Å) bonds per nm², for the two new faces together.", "The slab's two sides differ, so its energy and stress are their means, and any pair of numbers is in the order of the terminations.", "The slab is bare and stoichiometric. A learned potential (PET-OMat) chose its cut and starting positions, from which r²SCAN relaxed it, with its middle held. A reconstruction may have been missed, and no other thickness was tried."], "caution": "The crystal's structure or ground state is in some doubt; see the notes after the results.", "values": {"mean_surface_energy_J_per_m2": 0.52, "work_function_eV": [4.79, 4.64], "mean_tensile_surface_stress_averaged_over_directions_N_per_m": 1.2, "outer_atoms_move_out_from_slab_middle_A": [{"Cd": -0.42, "As": 0.11}, {"Si": -0.59, "As": 0.44}]}, "structure": {"cell": {"a": 3.954, "c": 6.145}, "sites": [["Cd", "1a", 0, 0, 0], ["Si", "1c", 0.5, 0.5, 0.5], ["As", "2g", 0, 0.5, 0.2777]], "relaxed_in": "r²SCAN", "starting_structure": "a calculated one from the Alexandria database", "slab": {"atoms": 16, "thickness_A": 15.8, "surface_cell": {"a": 3.95, "b": 6.15, "gamma": 90.0}}}, "ground_state": {"method": "r²SCAN", "program": "dft", "energy_above_hull_meV_per_atom": 98, "magnetic_order": "none"}, "notes_on_the_results": {"notes": ["Another cut of this face gives 0.6 J/m².", "The remaining notes are on the crystal's structure and ground state.", "The crystal lies 98 meV per atom above another structure of this formula, one from the Materials Project in space group I-42d.", "The ground state's bands, in r²SCAN, touch or overlap only slightly, and that functional can close a real gap."]}, "run_times": {"this_property": ["The learned potential PET-OMat, first guess at the structure, which DFT may not use (4 atoms): 11 s on 4 vCPUs (AMD EPYC).", "The learned potential PET-OMat, screening and relaxations of candidate slabs, 3 runs (at most 112 atoms): from 41 s (1 face) to 3.6 min (12 faces) on 16 vCPUs, summing to 5.0 min.", "r²SCAN relaxation in a fixed cell, 4 runs (cell with vacuum): from 19 s (24 atoms, 49 k-points, 5 steps) to 68 s (32 atoms, 30 k-points, 6 steps) on 16 vCPUs, summing to 2.6 min.", "r²SCAN single point, 4 runs (cell with vacuum): from 17 s (16 atoms, 126 k-points) to 2.2 min (28 atoms, 70 k-points) on 16 vCPUs, summing to 5.1 min.", "r²SCAN single point, 4 runs: from 35 s (8 atoms, 1,100 k-points) to 1.7 min (4 atoms, 2,240 k-points) on 4 vCPUs (Intel Xeon), summing to 3.9 min.", "r²SCAN single point with band energies, 2 runs (cell with vacuum): 61 s (24 atoms, 100 k-points, bands at 17 k-points) and 3.7 min (28 atoms, 70 k-points, bands at 22 k-points) on 16 vCPUs (Intel Xeon).", "Together these used 4.9 vCPU-hours.", "These runs were for 4 cuts of its faces together."]}}